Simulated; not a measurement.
{"formula": "SrYCuTe3", "space_group": "Pnma", "property": "relaxed structure and formation energy", "method": {"name": "r²SCAN+rVV10", "program": "dft"}, "notes": ["A learned potential took the relaxation's first steps, and DFT finished it. No distortion of lower symmetry was looked for, except any that an order of spins or orbitals brings, so the crystal may be unstable against one.", "The values with spin–orbit coupling rest on a further run, with no atom moved. All the others leave it out.", "The hull is built from a list of measured and predicted phases of these elements, in the same method. Most of those were relaxed by a learned potential and then loosely by DFT, which in a few left the potential's cell as it was.", "In our tests the cohesive energies of 22 transition metals missed by 0.4 eV per atom on average, and a compound carries its elements' errors in proportion.", "A label such as Te1 counts that element's sites, in the structure's order.", "The formation energy is relative to fcc Sr (ferromagnetic in r²SCAN+rVV10, unlike the real metal; the moments lower that metal by about 8 meV per Sr atom), hcp Y (ferromagnetic in r²SCAN+rVV10, unlike the real metal; the moments lower that metal by about 40 meV per Y atom), fcc Cu and trigonal Te.", "r²SCAN+rVV10 puts Cu's and Ag's filled d levels too high, so such a compound's gap is typically 0.6 to 1.1 eV too narrow, and can close.", "With spin–orbit coupling a gap in r²SCAN+rVV10 is usually too narrow, so it needn't be nearer the real one than the gap without."], "caution": "Some of these results are doubtful; see the notes after them.", "values": {"formation_energy_eV_per_atom": -1.419, "energy_above_hull_meV_per_atom": 0, "cohesive_energy_eV_per_atom": 4.41, "band_gap_eV": 0.84, "gap_is_direct": true, "least_direct_gap_eV": 0.84, "density_g_per_cm3": 5.86, "volume_Å3_per_atom": 29.44, "magnetic_order": "none", "formation_energy_with_spin_orbit_eV_per_atom": -1.409, "band_gap_with_spin_orbit_eV": 0.65, "least_direct_gap_with_spin_orbit_eV": 0.65, "dimensions_of_bonding": 3, "is_polar": false, "nearest_neighbours_Å": {"Cu–Te": 2.61, "Y–Te": 3.04, "Sr–Te": 3.35}, "neighbours": {"Sr": "7 Te (4 at 3.35, 2 at 3.37 and 1 at 3.59 Å) [1 more Te at 4.30 Å]", "Y": "6 Te at 3.04 to 3.07 Å and 2 Cu at 3.50 Å [YTe₆ octahedron]", "Cu": "4 Te (1 at 2.61, 1 at 2.65 and 2 at 2.66 Å) and 2 Y at 3.50 Å [CuTe₄ tetrahedron, angles 104 to 113°]", "Te1": "1 Cu at 2.61 Å, 2 Y at 3.05 Å and 2 Sr at 3.37 Å", "Te2": "2 Cu at 2.66 Å (108° apart), 2 Y at 3.04 and 3.06 Å and 2 Sr at 3.35 Å", "Te3": "1 Cu at 2.65 Å, 2 Y at 3.07 Å and 3 Sr (2 at 3.35 and 1 at 3.59 Å)"}, "shortest_distances_of_other_pairs_Å": {"Sr–Cu": 3.81}, "lowest_mixture_of_other_formulas": [{"formula": "SrY2Te4", "space_group": "Pnma", "share_of_atoms": 0.583, "formation_energy_eV_per_atom": -1.789, "structure_is_by_analogy": true}, {"formula": "Cu7Te4", "space_group": "P-3m1", "share_of_atoms": 0.229, "formation_energy_eV_per_atom": -0.071, "structure_is_from": "OQMD"}, {"formula": "SrTe", "space_group": "Fm-3m", "share_of_atoms": 0.167, "formation_energy_eV_per_atom": -2.04, "structure_is_from": "the Materials Project"}, {"formula": "Cu", "share_of_atoms": 0.021}], "energy_above_that_mixture_meV_per_atom": -19}, "structure": {"cell": {"a": 11.339, "b": 4.322, "c": 14.416}, "sites": [["Sr", "4c", 0.229, 0.25, 0.0036], ["Y", "4c", 0.4812, 0.25, 0.2454], ["Cu", "4c", 0.2596, 0.25, 0.721], ["Te", "4c", 0.0825, 0.25, 0.6049], ["Te", "4c", 0.2344, 0.25, 0.3288], ["Te", "4c", 0.4491, 0.25, 0.6132]], "relaxed_in": "r²SCAN+rVV10", "before_relaxation": {"source": "a calculated one from the Open Quantum Materials Database", "space_group": "Pnma", "cell": {"a": 11.419, "b": 4.34, "c": 14.513}, "sites": [["Sr", "4c", 0.2267, 0.25, 0.0052], ["Y", "4c", 0.4782, 0.25, 0.2448], ["Cu", "4c", 0.2587, 0.25, 0.72], ["Te", "4c", 0.0825, 0.25, 0.6035], ["Te", "4c", 0.2324, 0.25, 0.3291], ["Te", "4c", 0.4514, 0.25, 0.6139]]}}, "notes_on_the_results": {"notes": ["Through its 7 Te, Sr shares faces with 2 Sr, edges with 2 Sr, 4 Y and 3 Cu, and corners with 6 Y and 3 Cu. Through its 6 Te, Y shares edges with 4 Sr, 2 Y and 4 Cu, and corners with 6 Sr and 2 Y (Y–Te–Y 136°). Through its 4 Te, Cu shares edges with 3 Sr and 4 Y, and corners with 3 Sr and 2 Cu (Cu–Te–Cu 108°).", "Another structure of this formula, one from our own calculations in space group Cmcm, lies 1 meV per atom above the crystal, which counts as a tie, and has nearly the same volume.", "No moments survive from a start with parallel spins.", "The band gap is direct, at Γ.", "Its band edges weren't searched for again with spin–orbit coupling, so its gap with that may be too wide."], "on_the_method": {"known_error": "On compounds with a large volume per atom in our tests, it missed measured formation enthalpies by 0.06 eV per atom and volumes by 1.7% on average. Its competing phases and elements may have used any of our builds. Put on one zero, their energies agreed within 0.13 meV per atom in nine of ten, but about one magnetic run in fifty ended in another state."}}, "run_times": {"relaxation_and_ground_state": ["The learned potential PET-MAD, first guess at the structure, which DFT may not use (24 atoms): 16 s on 4 vCPUs (Intel Xeon).", "r²SCAN+rVV10 single point, 2 runs (24 atoms): 21 s (20 k-points) and 80 s (12 k-points, spin-polarised) on 4 vCPUs.", "r²SCAN+rVV10 single point, 2 runs (24 atoms): 20 s (60 k-points) and 22 s (64 k-points) on 16 vCPUs.", "r²SCAN+rVV10 relaxation (24 atoms, 32 k-points, 5 steps): 26 s on 16 vCPUs (Intel Xeon).", "r²SCAN+rVV10 single point with band energies, 2 runs (24 atoms, 40 k-points): 13 s (bands at 4 k-points) and 68 s (bands at 64 k-points) on 16 vCPUs (Intel Xeon).", "r²SCAN+rVV10+SOC single point with band energies (24 atoms, 20 k-points, bands at 10 k-points): 44 s on 16 vCPUs (AMD EPYC).", "Together these used 59 vCPU-minutes."]}}